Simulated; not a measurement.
{"formula": "La4PdAu", "space_group": "P4/mcc", "property": "orbital make-up of the electronic states", "method": {"name": "r²SCAN, with Löwdin's projections of the states", "program": "our DFT code", "known_error": "In our tests on 61 crystals, our DFT code and VASP agreed within 0.05 eV on a centre and 1 point on a share nine times in ten, but another choice of orbitals often changes a share by 10 to 60% of itself, and typically moves a centre by 0.1 eV, or by 0.3 for an early metal's d and 0.7 for a metal's p."}, "notes": ["Our DFT code projects the states on free atoms' orbitals, made orthogonal by Löwdin's method, and our own script averages over energy, so counts and shares are approximate.", "A shell's centre is the mean energy of the middle 80% of its filled states, over all its element's atoms, and its marks are the means around their 10% and 90% points. Its count includes its share of the bonds, so a formally empty shell has one too.", "Energies are from the Fermi level, and states are counted down to −12 eV, or −17 for La 5d. A shell may have gaps between its marks, so its centre is a mean and needn't be a level. Weight in a distant band can pull a mark far out, and the centre too.", "Densities of states are of both spins, and are converged to about 5%, except beside narrow peaks and in dips. Those at the Fermi level are averaged over about 0.1 eV, so beside a steep edge they take in its tail.", "The rest of the states lies in shells that aren't named, such as most elements' outer s, or in no orbital, as between the atoms. Most metals' empty p shells aren't projected on, so their neighbours' counts and shares take in part of that weight.", "The d shell of La is wide enough to take in part of the neighbours' states, so its weight in the filled states and at the Fermi level can be too high.", "The f shell of La is empty in the free atom, so its count is mixed in from other states, and its weight in the filled states and at the Fermi level depends much on the projection.", "These states are calculated without spin–orbit coupling, which would split Au 5d.", "The remaining notes are on the crystal's structure and ground state.", "r²SCAN can give a metal moments that are too large, or that the real one lacks, and can choose the wrong order."], "values": {"filled_shells": {"La 5d": {"electrons_per_atom": 2.2, "centre_eV": -1.31, "lower_mark_eV": -4.2, "upper_mark_eV": -0.2}, "La 4f": {"electrons_per_atom": 0.1, "centre_eV": -1.42, "lower_mark_eV": -4.3, "upper_mark_eV": -0.2}, "Pd 4d": {"electrons_per_atom": 9.2, "centre_eV": -3.31, "lower_mark_eV": -3.7, "upper_mark_eV": -2.7}, "Au 5d": {"electrons_per_atom": 9.5, "centre_eV": -4.98, "lower_mark_eV": -5.3, "upper_mark_eV": -4.4}}, "states_at_the_fermi_level_per_eV_per_atom": 0.65, "mean_states_per_eV_per_atom_in_ranges_from_the_fermi_level": {"−1.5 to 0 eV": 0.91, "−0.3 to 0 eV": 0.94, "0 to 0.3 eV": 0.72, "0 to 1.5 eV": 1.44}, "shares_at_the_fermi_level_percent": {"La 5d": 74, "La 4f": 7, "Pd 4d": 2, "Au 5d": 1, "the rest": 15}, "states_at_the_fermi_level_per_eV_per_atom_of_its_element": {"La 5d": 0.73, "La 4f": 0.069, "Pd 4d": 0.09, "Au 5d": 0.044}}, "structure": {"cell": {"a": 7.399, "c": 6.637}, "sites": [["La", "8m", 0.1713, 0.3211, 0], ["Pd", "2a", 0, 0, 0.25], ["Au", "2c", 0.5, 0.5, 0.25]], "relaxed_in": "r²SCAN", "starting_structure": "a calculated one from the Alexandria database"}, "ground_state": {"method": "r²SCAN", "program": "our DFT code", "energy_above_hull_meV_per_atom": 47, "magnetic_order": "antiferromagnetic"}, "notes_on_the_results": {"notes": ["Within 1.5 eV of the Fermi level the density of states, per eV and atom and averaged over about 0.1 eV, is highest (2.06) at +1.00 eV. Within 1.5 eV of the Fermi level it is lowest (0.57) at −1.25 eV."]}, "run_times": {"this_property": ["Our DFT code, r²SCAN single point with density of states (24 atoms, 75 k-points, 405-point k-mesh for the density of states, spin-polarised): 5.1 min on 16 vCPUs (AMD EPYC)."]}}